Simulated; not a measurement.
{"formula": "Pt2Te3", "space_group": "R-3m", "property": "dilute substitutional solute", "of": {"solute": "Si"}, "method": {"name": "r²SCAN+rVV10 supercell, relaxed in a fixed cell and corrected for its strain", "program": "dft", "known_error": "In pure non-magnetic metals, plain r²SCAN missed 22 measured heats of solution by 0.13 eV on average and up to 0.5, 32 changes of volume by 0.6 Å³ and up to 3.8, with transition metals' the worst, and 18 bindings with a vacancy by 0.07 eV and up to 0.2, and all three heats at saturation were 0.3 to 0.7 eV too high; no compound was checked."}, "notes": ["One atom of Si took the place of one of Te or Pt in a supercell of 70 atoms that repeats every 10.6 Å, and the atoms were relaxed in the fixed cell. Each of five unlike sites was calculated.", "An element's sites are numbered in the order in which the structure lists them.", "The values leave out spin–orbit coupling."], "structure": {"cell": {"a": 4.012, "c": 51.653}, "sites": [["Pt", "6c", 0, 0, 0.0514], ["Pt", "6c", 0, 0, 0.1526], ["Te", "6c", 0, 0, 0.2551], ["Te", "6c", 0, 0, 0.3584], ["Te", "6c", 0, 0, 0.4625]], "relaxed_in": "r²SCAN+rVV10", "starting_structure": "a measured one from the Crystallography Open Database"}, "values": {"replaces": "Te", "site": ["Te", "6c", 0, 0, 0.4625], "heat_of_solution_from_its_element_eV": -0.25, "chemical_potential_of_the_replaced_atom_for_that_heat_from_its_element_eV": -0.52, "heat_of_solution_at_saturation_eV": 1.42, "change_of_volume_Å3_per_solute_atom": -2.3}, "ground_state": {"method": "r²SCAN+rVV10", "program": "dft", "energy_above_hull_meV_per_atom": 0, "magnetic_order": "none"}, "notes_on_the_results": {"notes": ["Its heat of solution on Te3 is −0.25 eV, counted from Si (space group Fd-3m), so dissolving it gives off heat. That is for the growth of the host that favours the solute most, with a chemical potential, counted from the element at 0 K, of −0.52 eV for Te, in equilibrium with solid Pt₃Te₄ from the Materials Project. The heat would be 0.13 eV on Te2, 0.32 eV on Te1, 0.88 eV on Pt2 and 1.01 eV on Pt1, in the growth that favours each. So those differences needn't be site preferences. The Si prefers the site of Te3 to that of Pt2 by 1.18 eV where the host is grown poorest in Te, and the site of Te3 to that of Pt2 by 1.08 eV where it is poorest in Pt. At saturation the heat on Te3 is 1.42 eV, with chemical potentials, counted from the elements at 0 K, of −1.63 eV for Si and −0.48 eV for Te, in equilibrium with solid PtTe₂ from the Materials Project and solid Pt₂Si from the Materials Project. The higher the heat at saturation, the less dissolves.", "With the Si on Te3, relaxing moves the nearest atoms: 3 Pt by 0.01 Å inwards. The Si ends 1.07 Å off the site, and as nearest neighbours has 6 Pt at 2.33 to 2.77 Å. By the cell's stress and the host's bulk modulus, each atom of Si would shrink the crystal by 2.3 Å³, or 10% of a mean atom's volume. This state has no moments, and no run started with one on the solute.", "On Te2 the Si would change the volume by −5.1 Å³, and has 3 Pt at 2.42 Å. On Te1 it would change the volume by −4.7 Å³, and has 3 Pt at 2.43 Å. On Pt2 it would change the volume by +0.0 Å³, and has 3 Pt at 2.49 Å and 3 Te at 2.81 Å. On Pt1 it would change the volume by −1.4 Å³, and has 6 Te at 2.73 Å.", "No site between the atoms was calculated. Each cell was relaxed again after the Si had been pushed 0.3 Å off its place, so that no symmetry could hold it. That gained no more than 0.02 eV. A lower form may still have been missed. Zero-point motion and the entropy of vibrations are left out."]}, "run_times": {"this_property": ["Choice of a supercell: 2 s on 16 vCPUs (Intel Xeon).", "r²SCAN+rVV10 single point (10 atoms, 756 k-points): 34 s on 16 vCPUs (AMD EPYC).", "r²SCAN+rVV10 single point, 12 runs: from 35 s (10 atoms, 756 k-points) to 7.0 min (70 atoms, 108 k-points) on 16 vCPUs (AMD EPYC), summing to 47 min.", "r²SCAN+rVV10 relaxation in a fixed cell, 15 runs (70 atoms, 12 k-points): from 96 s (4 steps) to 3.0 min (9 steps) on 16 vCPUs (AMD EPYC), summing to 30 min.", "Together these used 21 vCPU-hours.", "Its runs, timed or not, include those on the perfect crystal, but not any shared ones behind its elements' energies and its competing phases."]}}